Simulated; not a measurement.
{"formula": "Y2PdTe", "space_group": "Cmcm", "property": "relaxed structure and formation energy", "method": {"name": "r²SCAN+rVV10", "program": "dft"}, "notes": ["A learned potential took the relaxation's first steps, and DFT finished it. No distortion of lower symmetry was looked for, except any that an order of spins or orbitals brings, so the crystal may be unstable against one.", "The values with spin–orbit coupling rest on a further run, with no atom moved. All the others leave it out.", "The hull is built from a list of measured and predicted phases of these elements, in the same method. Most of those were relaxed by a learned potential and then loosely by DFT, which in a few left the potential's cell as it was.", "In our tests the cohesive energies of 22 transition metals missed by 0.4 eV per atom on average, and a compound carries its elements' errors in proportion.", "The states at the Fermi level are averaged over about 0.1 eV.", "A label such as Y1 counts that element's sites, in the structure's order.", "Our list of phases has no other structure of this formula, so none was compared."], "structure": {"cell": {"a": 4.001, "b": 22.852, "c": 4.495}, "sites": [["Y", "4c", 0, 0.0573, 0.25], ["Y", "4c", 0, 0.336, 0.25], ["Pd", "4c", 0, 0.4602, 0.25], ["Te", "4c", 0, 0.1944, 0.25]], "relaxed_in": "r²SCAN+rVV10", "before_relaxation": {"source": "a calculated one from the Alexandria database", "space_group": "Cmcm", "cell": {"a": 4.024, "b": 23.152, "c": 4.503}, "sites": [["Y", "4c", 0, 0.0583, 0.25], ["Y", "4c", 0, 0.3354, 0.25], ["Pd", "4c", 0, 0.4602, 0.25], ["Te", "4c", 0, 0.195, 0.25]]}}, "values": {"formation_energy_eV_per_atom": -1.203, "energy_above_hull_meV_per_atom": 39, "cohesive_energy_eV_per_atom": 5.11, "band_gap_eV": 0.0, "states_at_fermi_level_per_eV_per_atom": 0.71, "unenhanced_sommerfeld_coefficient_mJ_per_K2_per_mol_of_atoms": 1.68, "density_g_per_cm3": 6.66, "volume_Å3_per_atom": 25.69, "magnetic_order": "none", "formation_energy_with_spin_orbit_eV_per_atom": -1.198, "band_gap_with_spin_orbit_eV": 0.0, "states_at_fermi_level_with_spin_orbit_per_eV_per_atom": 0.71, "dimensions_of_bonding": 3, "is_polar": false, "nearest_neighbours_Å": {"Y–Pd": 2.84, "Y–Te": 3.09}, "neighbours": {"Y1": "6 Pd (2 at 2.99 and 4 at 3.04 Å), 1 Te at 3.13 Å and 2 Y at 3.45 Å", "Y2": "1 Pd at 2.84 Å and 5 Te (4 at 3.09 and 1 at 3.24 Å)", "Pd": "7 Y (1 at 2.84, 2 at 2.99 and 4 at 3.04 Å) and 2 Pd at 2.89 Å", "Te": "6 Y (4 at 3.09, 1 at 3.13 and 1 at 3.24 Å) [TeY₆ octahedron, angles 77 to 103°]"}, "lowest_mixture_of_other_formulas": [{"formula": "YPd", "space_group": "Cmcm", "share_of_atoms": 0.5, "formation_energy_eV_per_atom": -0.905, "structure_is_from": "the Materials Project"}, {"formula": "YTe", "space_group": "P6_3/mmc", "share_of_atoms": 0.5, "formation_energy_eV_per_atom": -1.578, "structure_is_by_analogy": true}], "energy_above_that_mixture_meV_per_atom": 39}, "notes_on_the_results": {"notes": ["Through its 1 Te, Y1 shares corners with 5 Y (Y–Te–Y 77 to 180°). Through its 5 Te, Y2 shares edges with 8 Y, and corners with 9 Y (Y–Te–Y 77 to 180°). That count leaves out Pd.", "The formation energy is relative to hcp Y (ferromagnetic in r²SCAN+rVV10, unlike the real metal; the moments lower that metal by about 40 meV per Y atom), fcc Pd (ferromagnetic in r²SCAN+rVV10, unlike the real metal; the moments lower that metal by about 10 meV per Pd atom) and trigonal Te.", "The YTe in the mixture lies 35 meV per atom below a measured form, which is in space group Fm-3m (COD 9008769).", "No lower state came from starting with parallel or opposed spins. The first, coarse run had moments, which died in the relaxation."], "on_the_method": {"known_error": "On compounds with a large volume per atom in our tests, it missed measured formation enthalpies by 0.06 eV per atom and volumes by 1.7% on average. Its competing phases and elements may have used any of our builds. Put on one zero, their energies agreed within 0.13 meV per atom in nine of ten, but about one magnetic run in fifty ended in another state."}}, "run_times": {"relaxation_and_ground_state": ["The learned potential PET-MAD, first guess at the structure, which DFT may not use (8 atoms): 11 s on 4 vCPUs (AMD EPYC).", "r²SCAN+rVV10 single point, 8 runs (8 atoms): from 10 s (160 k-points, light settings) to 38 s (160 k-points, spin-polarised, light settings) on 4 vCPUs (AMD EPYC), summing to 3.2 min.", "r²SCAN+rVV10 single point, 3 runs: from 10 s (8 atoms, 480 k-points) to 15 s (16 atoms, 80 k-points, spin-polarised, light settings) on 16 vCPUs (AMD EPYC), summing to 39 s.", "r²SCAN+rVV10 relaxation, 2 runs (8 atoms, 5 steps): 18 s (480 k-points) and 32 s (243 k-points, spin-polarised) on 16 vCPUs (AMD EPYC).", "r²SCAN+rVV10 single point with band energies (8 atoms, 240 k-points, bands at 236 k-points): 14 s on 16 vCPUs (AMD EPYC).", "r²SCAN+rVV10 single point with density of states (8 atoms, 100 k-points, 800-point k-mesh for the density of states): 11 s on 16 vCPUs (AMD EPYC).", "r²SCAN+rVV10+SOC single point with density of states (8 atoms, 100 k-points, 800-point k-mesh for the density of states): 25 s on 16 vCPUs (AMD EPYC).", "Together these used 51 vCPU-minutes."]}}